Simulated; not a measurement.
{"formula": "Ca3ThZr2N6", "space_group": "C2/m", "property": "band gap", "method": {"name": "HSE06, without phonons or spin–orbit coupling, but for the values that name the coupling", "program": "dft", "known_error": "In our tests on 150 semiconductors to which it gave 1 to 4 eV, HSE06 missed the measured gap by 0.3 eV on average, and was up to about 1 eV too narrow in ionic ones."}, "notes": ["The change that spin–orbit coupling makes to the gap is from HSE06 made self-consistent with it.", "In our tests on 16 gaps under 4 eV, HSE06 with the coupling was 0.2 eV narrower than measured on average, and it can be 1 eV narrower in an ionic crystal.", "Coordinates of k are in the reciprocal axes of the conventional cell."], "structure": {"cell": {"a": 5.95, "b": 10.309, "c": 5.986, "beta": 109.29}, "sites": [["Ca", "2a", 0, 0, 0], ["Ca", "4g", 0, 0.3293, 0], ["Th", "2d", 0, 0.5, 0.5], ["Zr", "4h", 0, 0.1664, 0.5], ["N", "4i", 0.2208, 0, 0.7182], ["N", "8j", 0.2478, 0.3244, 0.7166]], "relaxed_in": "r²SCAN", "starting_structure": "a calculated one from the Alexandria database"}, "values": {"band_gap_eV": 1.8, "gap_type": "indirect", "valence_top_at": "Γ", "conduction_bottom_at": "zone-boundary point k = (0, 1, 0)", "least_direct_gap_eV": 1.94, "least_direct_gap_at": "zone-boundary point k = (0.5, 0.5, −0.5)", "band_gap_with_spin_orbit_eV": 1.75, "least_direct_gap_with_spin_orbit_eV": 1.82}, "ground_state": {"method": "r²SCAN", "program": "dft", "energy_above_hull_meV_per_atom": 43, "band_gap_eV": 1.21, "band_gap_with_spin_orbit_eV": 1.15, "magnetic_order": "none"}, "run_times": {"this_property": ["HSE06 single point with band energies, 2 runs (12 atoms): 12 s (3×3×3 k-mesh, bands at 2 k-points) and 39 s (100 k-points, bands at 4 k-points) on 16 vCPUs (Intel Xeon).", "HSE06+SOC single point with band energies (12 atoms, 3×3×3 k-mesh, bands at 2 k-points): 2.2 min on 16 vCPUs (Intel Xeon).", "Together these used 48 vCPU-minutes."]}}